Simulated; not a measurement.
{"formula": "CdV2O6", "space_group": "C2/m", "property": "doping limits", "method": {"name": "r²SCAN supercells of the charged native defects, at one k-point, corrected for their size, and set against HSE06's band edges", "program": "VASP 6.6.1, with our DFT code for the band edges and the permittivity, and pydefect 0.10.1 for the correction", "known_error": "Where two crystals' limits differed by 0.75 eV or more, the one with the lower value had reached the higher measured carrier density in 26 of 26 p-type pairs, mostly against three oxides, and 36 of 47 n-type ones, and in wide gaps the limits can be too hopeful by 0.7 eV or more."}, "notes": ["The limits are from vacancies of Cd, V and O; interstitial Cd, V and O; the antisites O on Cd, O on V, Cd on O, V on O, V on Cd and Cd on V. Net charges are in brackets, with any spin. With its electrons paired, each is taken at its usual charges, or, if it has none, at growing charges of both signs, up to one that is too great for it, and beyond 4 only as far as its ions' full charges lead. Unpaired electrons are tried where one of those states has a level for them. A listed state needn't be the defect's stable one anywhere in the gap, and at a high charge may include carriers that the host traps beside it. The supercell has 72 atoms, and its images lie 9.9 Å apart. There, at one mean-value k-point, away from Γ, VASP relaxed 114 defect structures with PBEsol, and then, with r²SCAN, each defect's best at each charge that it held. A relaxation stops, often at its first step in the second functional, once it is predicted to gain under 4 meV more in the first or 8 meV in the second, and that gain is counted. One that runs out of steps may have up to 50 meV left. The size correction (after Kumagai and Oba) uses a static permittivity of 9 to 27 by axis.", "A limit is the Fermi level at which the first of these native defects costs nothing, and says nothing of whether a dopant dissolves or is shallow.", "Aligned by the mean electrostatic potential, HSE06's valence-band top lies 0.65 eV below r²SCAN's, and its conduction-band bottom 0.52 eV above r²SCAN's, whose gap is 2.52 eV with the supercell's settings. HSE06 can make a gap this wide too narrow, and both limits too hopeful. In our tests the limits were up to 0.7 eV too hopeful in main-group oxides and nitrides, and the gaps fell shortest in salts, while those of titanates and a tantalate were about right. The chemical potentials are bounded by the crystal's competing phases, calculated in our DFT code with r²SCAN at 0 K, and by O₂ at 1000 K and 1 bar, with free energies from CODATA and the NIST-JANAF tables. Any lower form of its own formula is ignored.", "The remaining notes are on the crystal's structure and ground state.", "In our tests on thirteen oxides of pentavalent V, the gap in r²SCAN was from 13% narrower than the measured one to 30% wider, and more often wider."], "caution": "Some of these results are doubtful; see the notes after them.", "values": {"host_band_gap_eV": 3.69, "p_type_limit_above_valence_band_eV": 1.62, "n_type_limit_below_conduction_band_eV": 0.35, "growth_for_these_limits": "the best for each doping"}, "structure": {"cell": {"a": 9.403, "b": 3.538, "c": 6.979, "beta": 112.48}, "sites": [["Cd", "2a", 0, 0, 0], ["V", "4i", 0.1863, 0, 0.6398], ["O", "4i", 0.0298, 0, 0.6976], ["O", "4i", 0.3051, 0, 0.4361], ["O", "4i", 0.3338, 0, 0.8706]], "relaxed_in": "r²SCAN", "starting_structure": "a measured one from the Crystallography Open Database"}, "ground_state": {"method": "r²SCAN", "program": "our DFT code", "energy_above_hull_meV_per_atom": 0, "magnetic_order": "none"}, "notes_on_the_results": {"notes": ["p-type limit: 1.62 eV, counted from the valence-band top into the gap. With the Fermi level there, V on Cd (3+) costs nothing. This is in the growth that favours p-type doping most, with chemical potentials, counted from the elements at 0 K, of −2.08 eV for Cd, −6.02 eV for V and −1.10 eV for O, in equilibrium with O₂ gas at 1000 K and 1 bar and solid Cd₂V₂O₇ from the Materials Project.", "In that growth, with the Fermi level at the valence-band top, the formation energies, in the order in which the donors would pin it, are −4.86 eV for V on Cd (3+), −2.90 eV for the O vacancy (2+), −2.86 eV for V on Cd (2+, spin 1/2), −6.93 eV for interstitial V (5+), −5.14 eV for interstitial V (4+, spin 1/2), −8.81 eV for V on O (7+), −7.13 eV for V on O (6+, spin 1/2), −5.63 eV for V on O (5+, spin 1), −4.07 eV for Cd on O (4+), −3.55 eV for V on O (4+, spin 3/2), −2.15 eV for Cd on O (3+, spin 1/2), −1.42 eV for interstitial Cd (2+), −0.69 eV for the O vacancy (+, spin 1/2), −0.81 eV for V on O (3+, spin 1), −0.30 eV for Cd on O (2+), 1.68 eV for V on O (2+, spin 1/2), 1.05 eV for interstitial Cd (+, spin 1/2), 2.88 eV for O on Cd (2+), 1.99 eV for Cd on O (+, spin 1/2), 3.37 eV for O on Cd (+, spin 1/2) and 4.79 eV for V on O (+, spin 2). V on Cd (3+) has 6 O at 1.69 to 2.42 Å, where Cd had 6 O at 2.23 to 2.30 Å, and lies 0.3 Å off the site.", "n-type limit: 0.35 eV, counted from the conduction-band bottom into the gap. With the Fermi level there, the Cd vacancy (2−) costs nothing. This is in the growth that favours n-type doping most, with chemical potentials, counted from the elements at 0 K, of −1.49 eV for Cd, −4.54 eV for V and −1.69 eV for O, in equilibrium with solid Cd₂V₂O₇ from the Materials Project and solid V₆O₁₃ from the Materials Project.", "In that growth, with the Fermi level at the conduction-band bottom, the formation energies, in the order in which the acceptors would pin it, are −0.70 eV for the Cd vacancy (2−), 1.39 eV for the V vacancy (5−), 1.20 eV for Cd on V (3−), 1.16 eV for interstitial O (2−), 2.50 eV for the V vacancy (4−, spin 1/2), 4.89 eV for O on Cd (4−), 2.89 eV for Cd on V (2−, spin 1/2), 3.02 eV for O on Cd (2−), 5.07 eV for O on V (3−), 5.41 eV for O on V (2−, spin 1/2), 2.93 eV for interstitial O (−, spin 1/2), 3.94 eV for O on Cd (−, spin 1/2), 6.88 eV for V on O (−) and 7.56 eV for O on V (−). Where a defect costs more at a greater charge, by these energies it never takes that charge with the Fermi level in the gap. Around the Cd vacancy (2−), its 6 nearest O (at first 2.23 to 2.30 Å away) move about 0.1 Å outwards.", "O on Cd (4+), O on Cd (3+) and O on V (+) are left out, since each doesn't hold that charge here, and takes electrons from the valence band or from distant atoms. O on Cd (3−), O on V (5−), O on V (4−), Cd on O (2−), Cd on O (−), V on O (3−) and V on O (2−) are left out, since each doesn't hold that charge here, and gives electrons to the conduction band or to distant atoms. Whether a defect holds a charge was tested only in PBEsol or r²SCAN, so a state that is left out might be held with the Fermi level between r²SCAN's band edge and HSE06's. The n-type limit lies beyond r²SCAN's own band edge, so such a state could pin the Fermi level sooner. A hole or an electron in a wide orbital that is made of a band's own states is taken to move with that band's edge from r²SCAN to HSE06. The formation energies above include that change, which is 0.52 eV for V on O (+, spin 2).", "Another form of this crystal is 1 meV per atom lower, so this one may be unstable to a distortion that this supercell can't hold."]}, "run_times": {"this_property": ["Our DFT code, r²SCAN single point (9 atoms, 100 k-points): 6 s on 4 vCPUs (Intel Xeon 6975P-C).", "Our DFT code, HSE06 single point with band energies (9 atoms, 100 k-points, bands at 6 k-points): 36 s on 16 vCPUs (AMD EPYC).", "Our DFT code, r²SCAN single point with band energies (9 atoms, 225 k-points, bands at 4 k-points): 15 s on 4 vCPUs (Intel Xeon Platinum 8259CL).", "Our DFT code, r²SCAN DFPT Γ-point phonons, permittivity and Born charges with their ground state (9 atoms, 144 k-points, further k-points of its own for the field's response): 14 s on 16 vCPUs (AMD EPYC).", "pydefect, finite-size charge corrections, 155 runs: 2 to 4 s each on 4 vCPUs, summing to 5.5 min.", "Its runs, timed or not, include those on the perfect crystal, and any on an element, but not those behind its hull of competing phases."]}}